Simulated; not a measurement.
{"formula": "VRh2Zn", "space_group": "Pmmm", "property": "surface energy and work function", "of": {"face": "(0 0 1)", "termination": "half a plane of Zn, with Rh at 1.47 Å beneath it as cut"}, "method": {"name": "r²SCAN on a slab", "program": "dft", "known_error": "In our r²SCAN tests on four faces of Fe and Ni, work functions were 0.25 to 1.0 eV too low, and Fe's mean surface energy matched measurement; other magnets' are untested."}, "notes": ["The slab was started in the crystal's magnetic order, and no other was tried at the face.", "The surface stress is rough: in our test on one face of a metal, it went from 0.8 to 1.9 N/m with the mesh and the thickness.", "The moments are sizes, for each element's outermost atoms, however deep those lie. Each is within a sphere whose radius is about 0.4 of its atom's shortest bond, so a change in that bond at the face changes the value by that alone.", "The cut leaves half of one plane on each side, and a face that ends in a whole plane can have very different values.", "The cut breaks 45.8 Rh–Zn (2.61 Å), 5.7 Rh–Rh (2.94 Å) and 5.7 Zn–Zn (2.76 Å) bonds per nm², for the two new faces together.", "The slab is bare and stoichiometric. A learned potential (PET-OMat) chose its cut and starting positions, from which r²SCAN relaxed it, with its middle held. A reconstruction may have been missed, and no other thickness was tried.", "The remaining notes are on the crystal's structure and ground state.", "r²SCAN can give a metal moments that are too large, or that the real one lacks, and can choose the wrong order."], "caution": "Some of these results are doubtful; see the notes after them.", "structure": {"cell": {"a": 2.968, "b": 5.89, "c": 6.152}, "sites": [["V", "2m", 0, 0.2292, 0], ["Rh", "2s", 0.5, 0, 0.2611], ["Rh", "2t", 0.5, 0.5, 0.2329], ["Zn", "2n", 0, 0.2653, 0.5]], "relaxed_in": "r²SCAN", "starting_structure": "a calculated one from the Alexandria database", "slab": {"atoms": 32, "thickness_A": 12.3, "surface_cell": {"a": 2.97, "b": 11.78, "gamma": 90.0}}}, "values": {"surface_energy_J_per_m2": 2.04, "work_function_eV": 4.22, "tensile_surface_stress_averaged_over_directions_N_per_m": 3.9, "outer_atoms_move_out_from_slab_middle_A": {"Zn": -0.1}, "moment_within_spheres_of_topmost_atoms_μB": {"V": 0.92}, "their_moment_within_spheres_in_the_crystal_μB": {"V": 1.06}}, "ground_state": {"method": "r²SCAN", "program": "dft", "energy_above_hull_meV_per_atom": 6, "magnetic_order": "antiferromagnetic"}, "notes_on_the_results": {"notes": ["Those differ slightly, which adds to the error of any difference between the runs, and can by itself fail a check.", "Another cut of this face gives 1.95 J/m², as the mean of its two sides.", "The remaining notes are on the crystal's structure and ground state.", "The crystal's relaxation began in space group P4/mmm with 4 atoms in the primitive cell, and didn't keep that symmetry.", "Against the structure on which the magnetic orders were first compared, the lowest one's relaxation shifts atoms by up to 0.12 Å."]}, "run_times": {"this_property": ["The learned potential PET-OMat, first guess at the structure, which DFT may not use (16 atoms): 10 s on 4 vCPUs (AMD EPYC).", "The learned potential PET-OMat, screening and relaxations of candidate slabs, 3 runs (at most 96 atoms): from 49 s (1 face) to 5.2 min (12 faces) on 16 vCPUs (AMD EPYC), summing to 7.0 min.", "r²SCAN relaxation in a fixed cell, 6 runs (spin-polarised, cell with vacuum): from 65 s (32 atoms, 52 k-points, 6 steps) to 6.0 min (48 atoms, 39 k-points, 9 steps) on 16 vCPUs, summing to 21 min.", "r²SCAN single point, 9 runs (spin-polarised): from 34 s (16 atoms, 1,045 k-points) to 2.8 min (48 atoms, 76 k-points, cell with vacuum) on 16 vCPUs, summing to 13 min.", "r²SCAN relaxation in a fixed cell (16 atoms, 78 k-points, spin-polarised, cell with vacuum, 5 steps): 9.3 min on 16 vCPUs (Intel Xeon).", "Together these used 13 vCPU-hours.", "These runs were for 6 cuts of its faces together."]}}